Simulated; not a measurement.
{"formula": "HfMo2", "space_group": "P6_3/mmc", "property": "relaxed structure and formation energy", "method": {"name": "r²SCAN", "program": "dft", "known_error": "On alloys and other crystals with few anions or none in our tests, it missed measured formation enthalpies by 0.05 eV per atom and volumes by 1.5% on average. Its competing phases and elements may have used any of our builds. Put on one zero, their energies agreed within 0.13 meV per atom in nine of ten, but about one magnetic run in fifty ended in another state."}, "notes": ["A learned potential took the relaxation's first steps, and DFT finished it. No distortion of lower symmetry was looked for, except any that an order of spins or orbitals brings, so the crystal may be unstable against one.", "The values with spin–orbit coupling rest on a further run, with no atom moved. All the others leave it out.", "The hull is built from a list of measured and predicted phases of these elements, in the same method. Most of those were relaxed by a learned potential and then loosely by DFT, which in a few left the potential's cell as it was.", "In our tests the cohesive energies of 22 transition metals missed by 0.4 eV per atom on average, and a compound carries its elements' errors in proportion.", "The states at the Fermi level are averaged over about 0.1 eV.", "A label such as Hf1 counts that element's sites, in the structure's order.", "The formation energy is relative to hcp Hf and bcc Mo.", "The relaxed crystal is itself among the listed phases, one from the Materials Project."], "values": {"formation_energy_eV_per_atom": -0.158, "energy_above_hull_meV_per_atom": 8, "cohesive_energy_eV_per_atom": 6.03, "band_gap_eV": 0.0, "states_at_fermi_level_per_eV_per_atom": 0.55, "unenhanced_sommerfeld_coefficient_mJ_per_K2_per_mol_of_atoms": 1.29, "density_g_per_cm3": 11.43, "volume_Å3_per_atom": 17.93, "magnetic_order": "none", "formation_energy_with_spin_orbit_eV_per_atom": -0.16, "band_gap_with_spin_orbit_eV": 0.0, "states_at_fermi_level_with_spin_orbit_per_eV_per_atom": 0.54, "dimensions_of_bonding": 3, "is_polar": false, "nearest_neighbours_Å": {"Mo–Mo": 2.63, "Hf–Mo": 3.09}, "neighbours": {"Hf1": "12 Mo (3 at 3.09, 3 at 3.13 and 6 at 3.14 Å) and 4 Hf (3 at 3.27 and 1 at 3.29 Å)", "Hf2": "12 Mo (3 at 3.12, 6 at 3.13 and 3 at 3.14 Å) and 4 Hf (1 at 3.25 and 3 at 3.27 Å)", "Mo1": "6 Mo (3 at 2.64 and 3 at 2.70 Å) and 6 Hf (3 at 3.13 and 3 at 3.14 Å) [icosahedron]", "Mo2": "6 Mo (2 at 2.64 and 4 at 2.68 Å) and 6 Hf (2 at 3.12 and 4 at 3.14 Å) [icosahedron]", "Mo3": "6 Mo (2 at 2.63, 2 at 2.70 and 2 at 2.73 Å) and 6 Hf (2 at 3.09 and 4 at 3.13 Å) [icosahedron]"}, "lowest_mixture_of_other_formulas": [{"formula": "HfMo3", "space_group": "Immm", "share_of_atoms": 0.889, "formation_energy_eV_per_atom": -0.055, "structure_is_by_analogy": true}, {"formula": "Hf", "share_of_atoms": 0.111}], "energy_above_that_mixture_meV_per_atom": -109}, "measured": ["Measured: band gap 0 eV (hP24 (Ni2Mn type), a metal, no gap).", "Measured on HfMo2 (phase not stated): density 11.5 g/cm³ (approximate).", "Measured on HfMo2 (Fd-3m): formation enthalpy -19.2 kJ/mol (powder, high-temperature direct synthesis calorimetry).", "Measured on HfMo2 (Fd-3m): formation enthalpy -19.2 kJ/mol, or -0.06633 eV/atom (powder, high-temperature direct synthesis calorimetry).", "Measured on HfMo2 (Fd-3m): volume 17.90 Å³/atom (diffraction).", "Measured on HfMo2 (Fd-3m): volume 18.13 Å³/atom (diffraction).", "Measured on HfMo2 (Fd-3m): volume 17.93 Å³/atom (diffraction)."], "structure": {"cell": {"a": 5.353, "c": 17.341}, "sites": [["Hf", "4e", 0, 0, 0.0949], ["Hf", "4f", "1/3", "2/3", 0.1564], ["Mo", "4f", "1/3", "2/3", 0.6234], ["Mo", "6g", 0.5, 0, 0], ["Mo", "6h", 0.8365, 0.673, 0.25]], "relaxed_in": "r²SCAN", "before_relaxation": {"source": "a calculated one from the Materials Project", "space_group": "P6_3/mmc", "cell": {"a": 5.348, "c": 17.37}, "sites": [["Hf", "4e", 0, 0, 0.0949], ["Hf", "4f", "1/3", "2/3", 0.1564], ["Mo", "4f", "1/3", "2/3", 0.6235], ["Mo", "6g", 0.5, 0, 0], ["Mo", "6h", 0.8366, 0.6732, 0.25]]}}, "notes_on_the_results": {"notes": ["The crystal lies 8 meV per atom above another structure of this formula, a measured one (COD 1522747) in space group Fd-3m. That structure has a formation energy of −0.166 eV per atom and 17.9 Å³ per atom, and is listed with 6 atoms in its primitive cell. On its own mesh of k-points, that structure's gap is zero in r²SCAN.", "No lower state came from starting with parallel or opposed spins."]}, "run_times": {"relaxation_and_ground_state": ["The learned potential PET-MAD, first guess at the structure, which DFT may not use (24 atoms): 12 s on 4 vCPUs (Intel Xeon).", "r²SCAN single point, 11 runs (24 atoms): from 16 s (96 k-points, light settings) to 4.5 min (98 k-points, spin-polarised, light settings) on 4 vCPUs, summing to 13 min.", "r²SCAN single point, 2 runs (spin-polarised, light settings): 15 s (24 atoms, 98 k-points) and 1.9 min (48 atoms, 48 k-points) on 16 vCPUs (AMD EPYC).", "r²SCAN relaxation (24 atoms, 147 k-points, 4 steps): 28 s on 4 vCPUs (AMD EPYC 9R45).", "r²SCAN single point with band energies (24 atoms, 192 k-points, bands at 57 k-points): 52 s on 4 vCPUs (AMD EPYC).", "r²SCAN single point with density of states (24 atoms, 72 k-points, 576-point k-mesh for the density of states): 37 s on 4 vCPUs (AMD EPYC).", "r²SCAN+SOC single point with density of states (24 atoms, 72 k-points, 576-point k-mesh for the density of states): 5 s on one H100 GPU.", "Together these used 95 vCPU-minutes and 5 s of an H100."]}}